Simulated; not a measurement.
{"formula": "Ca2ZnSnO5", "space_group": "Cmc2_1", "property": "Mössbauer parameters", "of": {"nucleus": "119Sn"}, "method": {"name": "r²SCAN", "program": "dft", "known_error": "In our tests its isomer shifts missed 27 measured ones by 0.12 mm/s on average, and its splittings were typically a quarter off, and too large for tin(II)."}, "notes": ["The parameters are for atoms at rest. Velocities are for the γ ray of 23.87 keV. The splitting has the sign of eQVzz, for the excited level's tabulated quadrupole moment Q of −132 mb (Stone, IAEA, INDC(NDS)-0833, 2021).", "The isomer shift is against CaSnO₃ or SnO₂, from the density at the nucleus by a straight line that is fitted to the measured shifts of 27 sites. How well it ranks similar crystals hasn't been tested.", "Spin–orbit coupling is left out, which can move the gradients at and beside Sn. In our tests it moved some heavy elements' by next to nothing, and Bi's in Bi₂Se₃ by over half.", "Where the asymmetry is near 1, the signs and Vzz's axis say little.", "The remaining notes are on the crystal's structure and ground state.", "The gap in r²SCAN is typically 20 to 30% too narrow, by our tests."], "values": {"sites": {"Sn": {"isomer_shift_mm_per_s": 0.28, "quadrupole_splitting_mm_per_s": 0.84, "Vzz_1e21_V_per_m2": -8.97, "asymmetry": 0.9, "Vzz_axis": "along b (towards a neighbouring O)"}}}, "structure": {"cell": {"a": 3.209, "b": 13.548, "c": 10.451}, "sites": [["Ca", "4a", 0, 0.1138, 0], ["Ca", "4a", 0, 0.1216, 0.4506], ["Zn", "4a", 0, 0.4904, 0.2413], ["Sn", "4a", 0, 0.228, 0.7044], ["O", "4a", 0, 0.0773, 0.681], ["O", "4a", 0, 0.2747, 0.3356], ["O", "4a", 0, 0.2796, 0.0681], ["O", "4a", 0, 0.3748, 0.6699], ["O", "4a", 0, 0.4977, 0.9277]], "relaxed_in": "r²SCAN", "starting_structure": "a calculated one from the Alexandria database"}, "ground_state": {"method": "r²SCAN", "program": "dft", "energy_above_hull_meV_per_atom": 79, "magnetic_order": "none"}, "notes_on_the_results": {"notes": ["By Löwdin's projections, Sn's valence shell holds 0.84 s and 1.52 p electrons, of which the p orbital along the axis of Vzz holds 0.51 electrons, and the two across it 0.51 each on average. These counts move charge from anions to cations, so they compare only between sites with like neighbours, and to about 0.03 electron. In our tests an imbalance of under 0.2 electron followed the gradient poorly. In a few test crystals an s electron was worth about +3.6 mm/s of shift, and a p electron −0.4."]}, "run_times": {"this_property": ["r²SCAN single point with electric field gradients (18 atoms, 180 k-points): 34 s on 4 vCPUs (AMD EPYC).", "r²SCAN single point (18 atoms, 180 k-points): 48 s on 4 vCPUs (AMD EPYC).", "Together these used 5.5 vCPU-minutes."]}}